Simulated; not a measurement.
{"formula": "Rb2CaMnCl6", "space_group": "Fm-3m", "property": "magnetocrystalline anisotropy and orbital moments", "method": {"name": "r²SCAN with spin–orbit coupling, in the projected form, by second variation", "program": "dft", "known_error": "On insulators with first-row d³ or high-spin d⁵ ions in our tests, it missed the measured anisotropy by up to 0.35 meV per magnetic atom. On eight of those in the DFT code, second variation missed by up to 0.13 meV, which was half of that crystal's measured value, and gave the wrong sign for one with a tiny anisotropy. r²SCAN has no unique form for spins that can tilt. On 60 random magnets with small cells, in the DFT code but with older PAW data and coarser k-meshes, the spin–orbit part in its multicollinear form, which we trust less, differed from the projected form's by a median of 21%, and had the other sign for 6. In the projected form, second variation came within 10% of self-consistent runs for 56 of the 58 of those that had both."}, "notes": ["In the calculated order, spins are opposed in half of the Mn–Mn pairs at 7.32 Å and in all at 10.35 Å. The real crystal's pattern can be another.", "The anisotropy is for 0 K, and includes the dipolar energy. We haven't tested the orbital moments against measurements.", "The remaining notes are on the crystal's structure and ground state.", "In our tests on five chlorides and bromides, the gap in r²SCAN with a U was up to 1.5 eV too narrow.", "r²SCAN+U+rVV10 can choose the wrong magnetic order, or give one to a crystal that really has none."], "caution": "Some of these results are doubtful; see the notes after them.", "values": {"anisotropy_constant_MJ_per_m3": -0.015, "anisotropy_energy_meV_per_magnetic_atom": -0.026, "easy_plane_at_right_angles_to": "[1 1 −1]", "direction_is_clear_of_the_known_error": false, "orbital_moments_μB": {"spins along [1 1 −1]": {"Mn": 0.004}, "spins along [1 −1 0]": {"Mn": 0.004}}}, "structure": {"cell": {"a": 10.351}, "sites": [["Rb", "8c", 0.25, 0.25, 0.25], ["Ca", "4a", 0, 0, 0], ["Mn", "4b", 0.5, 0.5, 0.5], ["Cl", "24e", 0.2575, 0, 0]], "relaxed_in": "r²SCAN+U+rVV10 (U = 1.7 eV on Mn)", "starting_structure": "a calculated one from the Alexandria database"}, "ground_state": {"method": "r²SCAN+U+rVV10", "program": "dft", "energy_above_hull_meV_per_atom": 10, "magnetic_order": "antiferromagnetic"}, "notes_on_the_results": {"notes": ["Spin–orbit coupling is added to the collinear state by second variation. In r²SCAN the spin moments within atomic spheres are Mn ±4.43, Cl ±0.03 μB. This calculation leaves out the U, so its moments and gap differ from the ground state's. Without spin–orbit coupling, and on a rough k-mesh, the gap is about 3.8 eV.", "The spins come out lying in the plane at right angles to [1 1 −1]. Along [1 1 −1] they cost 0.0255 meV per magnetic atom more, so K = −0.0147 MJ/m³. K is less than semilocal functionals usually miss by in an insulator, so which direction is easier isn't settled. The order has less symmetry than the crystal, and this is for the domain whose spins are reversed by the shortest step along [110] and kept by that along [011].", "In meV per magnetic atom, the energy along [1 −1 0] less that along [1 1 −1] is made of +0.0001 from spin–orbit coupling in second variation and −0.0256 from the dipolar fields between the atoms (without a sample's shape). Half the change in each element's spin–orbit energy is Rb +0.0000, Ca +0.0000, Mn +0.0001, Cl +0.0000. That splits what two elements cause together equally between them, and would add up to the first part if second order were exact.", "Orbital moments are means over a site's atoms, projected on orthogonalised (Löwdin) atomic orbitals, in second variation, and positive where parallel to the atom's spin.", "The dipolar part is summed over the spin density of the run without spin–orbit coupling. It leaves out each atom's field on itself, taking an atom to be all the points that lie nearest to it.", "In its projected form, r²SCAN sees the spin density only along the direction that is being tested, so a tilt of the spins away from that direction has no exchange field.", "The finest k-mesh has 200 points, with a smearing of 0.05 eV. The directions are compared by their free energies at that smearing. The PAW data and the cutoff, of 528 eV, are the defaults of the DFT code.", "The remaining notes are on the crystal's structure and ground state.", "The spins lie 7.3 Å or more apart and hardly couple, so they would be paramagnetic at all but the lowest temperatures."]}, "run_times": {"this_property": ["r²SCAN single point (20 atoms, 25 k-points, spin-polarised): 9 s on 8 vCPUs (Intel Xeon).", "NumPy and SciPy, dipolar sum over the spin density: 11 s on 8 vCPUs (Intel Xeon).", "r²SCAN single point with force-theorem magnetic anisotropy, continued from the converged state, 2 runs (20 atoms, 25 k-points, spin-polarised): 39 s and 99 s (200-point k-mesh for the non-self-consistent bands) on 8 vCPUs (Intel Xeon).", "Together these used 21 vCPU-minutes."]}}